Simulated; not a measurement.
{"film": "amorphous Ga–Zn oxide (Ga:Zn = 1:5)", "defect": "an oxygen vacancy", "method": "Plane-wave PAW DFT in VASP 6.6.1, with the potentials In_d, Ga_d_GW, Zn, O and H, at 450 eV, in a periodic amorphous cell of about 72 metal atoms, made self-consistent at the one k-point (¼, ¼, ¼). Each run begins with a rough one in PBEsol, which in a charged cell gives a BRMIX warning, as it starts from neutral atoms. Every run is a single point at a structure that r²SCAN relaxed in our DFT code, in a cell that a learned potential had quenched. A defect's structure is a minimum from a search about one site. It needn't be the lowest there, nor its charge the stable one. The cell has one defect for about 100 O, and a uniform background cancels any charge. Its O are matched to the perfect film's by the least movement, which also names any vacant site, and a distance from the defect is from the nearest of that site and its H. r²SCAN and LAK are meta-GGAs, and HSE06 is a screened hybrid. A shift is a core electron's binding energy, as XPS sees it, less its element's mean in the perfect cell. An initial-state shift has no hole, and is that of the depth of r²SCAN's 1s level, for the metals too. A shift with the hole comes from the cost in total energy of taking an electron from one atom's O 1s, In 3d, Ga 2p or Zn 2p shell and out of the cell, while the valence electrons relax, without spin, and the atoms and the other core electrons are held. That cost less the 1s level's depth is set against its mean over eight O, or two atoms of that metal, drawn at random from the perfect cell, and the difference is added to the initial-state shift. A defect's cell is aligned with the perfect one on the levels of the half of the atoms that lie furthest from the defect. The atoms described are any hydroxyl's O, the nearest metal to any H on metal and, where electrons are trapped, the nearby metal or pair of metals whose spheres gain most s electrons in r²SCAN. Beside an H, those must also match the metals that hold the electrons in our DFT code. If that leaves no O or no metal, the most changed one is added, which is that within 4 Å whose 1s level the defect moves most, up or down. In, Ga and Zn count as bonded to O within 2.65, 2.35 and 2.5 Å, and to H within 2.45, 2.2 and 2.25, and H to O within 1.3.", "film's_making": "The film is modelled by 7 cubic, periodic and stoichiometric cells of 150 atoms, with no surface and no hydrogen of their own. A learned potential cooled each from a melt, at 30 K/ps from 1,900 to 700 K, at no pressure. Most compositions were cooled more slowly, but those like this one then tend to crystallise. 1 more of this film's cells was dropped for beginning to crystallise. r²SCAN relaxed the cells to zero pressure, though a cube keeps a shear stress of about 1 GPa, and aged them: it put a vacancy (neutral, and +2) or a proton at each O, or a hydride beside each metal atom, relaxed, undid that and relaxed again, and kept any form that was over 0.04 eV lower with no O–O or metal–metal bond. A wider search can still find lower ones. A sputtered or ALD film isn't made so, and its structure may differ.", "known_errors": "An initial-state shift can have the wrong sign beside a defect: in our first 450 or so defects, r²SCAN's hole added 0.4 to 1.0 eV at a hydroxyl, and took 0.3 to 1.0 eV from a metal with trapped electrons, 0.2 ± 0.1 from a hydride's metal and 0.1 ± 0.2 from an O beside a vacancy. Beside a charged defect that was alone, with no free carriers, the shifts would be roughly 0.2 eV higher for each positive charge and lower for each negative one, which can be 100% of them, and that isn't added. The few drawn atoms leave the zero of the shifts with a hole unsure by about 0.04 eV, or 8% of a shift of 0.5 eV. In five defects' cells, a cutoff of 600 eV or four k-points moved r²SCAN's shifts by at most 0.01 eV, or 2% of their mean size. Between gases, such shifts were within about 5% of those of PySCF with all electrons, though each metal had only two or three gases. No larger cell was tried, and no second code has repeated a film.", "lab_check": "Against hydroxyls' measured O 1s shifts in eight crystalline hydroxides and oxyhydroxides, r²SCAN's were 14% (0.16 eV) off on average, mostly too small, which passes our bar of 25%. LAK's and HSE06's were 12% off. In amorphous InGaZnO₄, ZnGa₂O₄ and ZnAl₂O₄, seven separations of O 1s from a metal's line, less the same in that metal's own oxide, were 92% (0.23 eV) off in r²SCAN, which misses that bar, though the sources themselves scatter by 0.1 to 0.3 eV. The shifts of metal–metal bonds in GaSe and InSe had the right sign and were 33% too small, but are too few for a test. No shift at a vacancy or a hydride was checked.", "series": "XPS shifts: oxygen vacancies in amorphous Ga–Zn oxide (Ga:Zn = 1:5)", "cell": {"name": "cell 6, site 91", "atoms_with_no_defect": "Ga12 Zn60 O78", "side_Å": 12.24, "film's_density_g/cm³": 5.27}, "charge": "0", "metals_about_the_vacant_site_in_the_perfect_film": "GaZn2", "atoms_within_4_Å_of_the_defect_or_described_below,_by_their_numbers_in_this_cell,_xyz_in_Å": "the vacant site: 0.00 0.00 0.00; Zn 44: 0.77 -0.37 -1.34; Zn 41: -1.49 -0.46 -0.48; Ga 7: 1.55 -0.83 1.66; O 91: 2.38 -0.64 0.04; O 134: -2.04 -0.06 1.56; Zn 49: -0.88 1.44 2.13; O 110: 0.98 0.75 2.44; Zn 19: -0.08 -2.75 -0.36; O 87: 0.39 -2.25 1.61; O 127: -2.04 -2.37 -0.31; O 89: 1.30 -2.37 -1.69; Zn 66: -1.25 -1.61 2.49; O 108: -0.18 3.00 1.23; O 114: 1.58 0.54 -2.85; O 131: -2.67 -0.13 -2.24; Zn 36: 0.32 2.00 -3.12; O 78: -3.05 2.17 0.21; Zn 60: 3.77 0.62 0.43; Zn 37: -2.94 1.85 -1.74; Zn 16: 3.19 -2.02 -1.20; Zn 67: 1.77 2.74 2.30", "about_this_form": ["In r²SCAN this form's highest filled level lies 0.3 to 0.7 eV under the conduction edge. "], "atoms": [{"line": "O 1s of atom 91", "is": "the most changed O within 4 Å", "neighbours_(and_how_many_O_each_metal_has)": "Ga at 1.83 Å (4 O), Zn at 1.92 Å (4 O), Zn at 2.03 Å (4 O), Zn at 2.14 Å (3 O)", "from_the_defect_Å": 2.46, "in_the_perfect_film": "Ga at 1.85 Å (5 O), Zn at 1.89 Å (4 O), Zn at 1.97 Å (4 O), Zn at 2.14 Å (4 O)", "moved_from_there_Å": 0.22, "initial-state_shift_in_r²SCAN_eV": 0.54, "of_which_the_change_from_the_perfect_film_eV": 0.42, "shift_with_the_hole_eV": {"r²SCAN": 0.6, "LAK": 0.59, "HSE06": 0.59}}, {"line": "Zn 2p of atom 41", "is": "a metal with a share of the trapped electrons", "neighbours": "O at 1.99, 2.15 and 2.15 Å; nearest metal Zn at 2.42 Å", "from_the_defect_Å": 1.63, "in_the_perfect_film": "O at 1.90, 1.95, 2.07 and 2.16 Å; nearest metal Zn at 2.75 Å", "moved_from_there_Å": 0.4, "s_electrons_gained_in_r²SCAN": 0.1, "initial-state_shift_in_r²SCAN_eV": 0.57, "of_which_the_change_from_the_perfect_film_eV": 0.44, "shift_with_the_hole_eV": {"r²SCAN": -0.16, "LAK": -0.16, "HSE06": -0.27}}, {"line": "Zn 2p of atom 44", "is": "a metal with a share of the trapped electrons", "neighbours": "O at 1.94, 2.10 and 2.14 Å; nearest metal Zn at 2.42 Å", "from_the_defect_Å": 1.59, "in_the_perfect_film": "O at 1.87, 1.88, 2.01 and 2.14 Å; nearest metal Zn at 2.76 Å", "moved_from_there_Å": 0.38, "s_electrons_gained_in_r²SCAN": 0.07, "initial-state_shift_in_r²SCAN_eV": 0.51, "of_which_the_change_from_the_perfect_film_eV": 0.47, "shift_with_the_hole_eV": {"r²SCAN": -0.28, "LAK": -0.31, "HSE06": -0.41}}], "other_atoms_within_4_Å": {"columns": "the atom (and its neighbours), its distance from the defect in Å, its initial-state shift in r²SCAN, and the change in that from the perfect film, in eV", "rows": ["Ga 7 (4 O, was 5 O) 2.42 0.48 0.40", "O 134 (Zn4, was Zn5) 2.56 0.20 0.02", "Zn 49 (4 O) 2.72 -0.19 0.12", "O 110 (GaZn3) 2.73 0.07 0.24", "Zn 19 (4 O) 2.77 0.03 0.12", "O 87 (GaZn3) 2.80 0.40 0.23", "O 127 (Zn4) 3.14 -0.23 -0.16", "O 89 (Zn4) 3.18 -0.20 -0.18", "Zn 66 (4 O) 3.22 -0.14 0.00", "O 108 (Zn4, was Zn5) 3.24 -0.39 0.11", "O 114 (Zn4) 3.30 -0.08 -0.24", "O 131 (GaZn3) 3.49 0.37 -0.20", "Zn 36 (4 O) 3.72 -0.04 -0.07", "O 78 (Zn4) 3.75 -0.32 -0.03", "Zn 60 (4 O) 3.84 -0.12 0.10", "Zn 37 (4 O) 3.88 0.04 -0.03", "Zn 16 (4 O) 3.96 0.42 -0.01", "Zn 67 (5 O) 3.99 0.16 0.11"]}, "initial-state_shifts_in_r²SCAN_of_the_cell's_77_O": {"mean_change_from_the_perfect_film_of_the_10_within_4_Å_eV": 0.02, "greatest_eV": {"here": 0.93, "at_the_same_sites_in_the_perfect_film": 0.97}, "number_over_+0.8_eV": {"here": 3, "at_the_same_sites_in_the_perfect_film": 1}}, "mean_seconds_for_one_hole_on_16_vCPUs,_with_the_last_two_starting_from_r²SCAN's_orbitals": {"the start in PBEsol": 172, "r²SCAN": 223, "LAK": 416, "HSE06": 2194}, "run_times": ["r²SCAN ground state, with core levels and field gradients, in VASP, 2 runs (149 to 150 atoms): 452 to 471 s each on 16 vCPUs (AMD EPYC, Intel Xeon).", "single points with a core hole in r²SCAN, then LAK, then HSE06, in VASP, 3 runs (149 atoms): 2,635 to 3,194 s each on 16 vCPUs (AMD EPYC, Intel Xeon).", "LAK ground state, with core levels and field gradients, in VASP (149 atoms): 426 s on 16 vCPUs (AMD EPYC).", "HSE06 ground state, with core levels and field gradients, in VASP (149 atoms): 2,614 s on 16 vCPUs (AMD EPYC)."]}